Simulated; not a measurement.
{"formula": "NaSb3F10", "space_group": "P6_3", "property": "dielectric response", "method": {"name": "r²SCAN perturbation theory, at 0 K", "program": "dft", "known_error": "In our tests against measurements, in r²SCAN, electronic permittivities of main-group and closed-shell compounds were typically 4% too high (65 crystals), and static ones under 20 were 4% off (85, mostly measured at room temperature)."}, "notes": ["The indices and the reflectance, at normal incidence, hold well below the gap and above the vibrations, and the polarisability is by Clausius and Mossotti's relation. A single permittivity is a mean over directions, and the single index and the reflectance follow from the mean electronic permittivity. The principal indices are listed lowest first, and the birefringence is their spread.", "Tensors have x along a and y in the plane of a and b, and a Born tensor is that of the atom at its site's listed position, with a row for each direction of the field. An element's sites are numbered in the structure's order.", "The listed frequencies are harmonic, at Γ and transverse, with each degenerate set given once. Stability away from Γ wasn't calculated.", "The static permittivity is for a cell that keeps its shape, so it leaves out any part from a piezoelectric strain.", "The values leave out spin–orbit coupling.", "The remaining notes are on the crystal's structure and ground state.", "The gap of a halide in r²SCAN is typically 25 to 35% too narrow, by our tests."], "structure": {"cell": {"a": 8.226, "c": 7.634}, "sites": [["Na", "2b", "1/3", "2/3", 0], ["Sb", "6c", 0.1193, 0.3398, 0.4137], ["F", "2b", "1/3", "2/3", 0.4231], ["F", "6c", 0.0367, 0.5426, 0.8816], ["F", "6c", 0.1107, 0.8861, 0.8241], ["F", "6c", 0.1922, 0.3951, 0.1691]], "relaxed_in": "r²SCAN", "starting_structure": "a measured one from the Crystallography Open Database"}, "values": {"static_permittivity": 11.1, "electronic_permittivity": 2.53, "ionic_permittivity": 8.55, "refractive_index": 1.59, "principal_refractive_indices": [1.524, 1.621, 1.621], "birefringence": 0.096, "reflectance_below_the_gap": 0.052, "electronic_polarisability_Å3_per_formula_unit": 18.0, "static_permittivity_tensor": [[14.2, 0, 0], [0, 14.2, 0], [0, 0, 4.88]], "electronic_permittivity_tensor": [[2.63, 0, 0], [0, 2.63, 0], [0, 0, 2.32]], "born_charges_e": [{"site": "Na", "mean": 1.18, "tensor": [[1.22, 0.08, 0], [-0.08, 1.22, 0], [0, 0, 1.12]]}, {"site": "Sb", "mean": 3.63, "tensor": [[3.41, 0.07, -0.07], [0.04, 4.55, 0.31], [-0.18, -0.01, 2.92]]}, {"site": "F1", "mean": -1.62, "tensor": [[-2.21, -0.05, 0], [0.05, -2.21, 0], [0, 0, -0.42]]}, {"site": "F2", "mean": -1.1, "tensor": [[-1.58, 0.37, 0.22], [0.56, -1.15, -0.11], [-0.04, -0.01, -0.57]]}, {"site": "F3", "mean": -1.3, "tensor": [[-0.88, -0.68, 0.22], [-0.84, -2.2, 0.32], [0.14, 0.1, -0.82]]}, {"site": "F4", "mean": -1.08, "tensor": [[-0.7, -0.01, 0.38], [0.01, -0.79, 0.13], [0.23, 0.13, -1.76]]}], "infrared_active_frequencies_cm-1": [56, 68, 85, 88, 100, 111, 127, 128, 155, 156, 190, 199, 203, 206, 246, 248, 268, 272, 289, 293, 442, 451, 493, 519, 549, 560], "permittivity_that_each_adds": [0.22, 0.15, 2.49, 0.07, 0.55, 1.24, 0.02, 0.0, 0.23, 0.9, 0.0, 0.26, 0.0, 1.18, 0.22, 0.18, 0.05, 0.01, 0.02, 0.08, 0.45, 0.0, 0.05, 0.06, 0.12, 0.01], "other_optical_frequencies_cm-1": [41, 60, 68, 74, 85, 93, 101, 112, 120, 140, 140, 159, 180, 189, 198, 202, 250, 261, 265, 279, 296, 300, 442, 454, 508, 518, 570, 583], "highest_polar_longitudinal_frequency_cm-1": 600}, "ground_state": {"method": "r²SCAN", "program": "dft", "energy_above_hull_meV_per_atom": 0, "magnetic_order": "none"}, "notes_on_the_results": {"notes": ["Of the 8.55 that the ions add to the mean permittivity, 2.49 comes from the vibration at 85 cm⁻¹ (kinetic energy 76% F and 21% Sb), 1.24 from that at 111 cm⁻¹ (57% Sb and 43% F) and 1.18 from that at 206 cm⁻¹ (83% F and 13% Na). The lowest vibration that adds 0.1 or more is at 56 cm⁻¹ (53% Sb and 45% F), and adds 0.22. The polar vibrations' mean frequency, weighted by what each adds and taken over inverse squares, is 110 cm⁻¹.", "The lowest optical vibration's kinetic energy is 70% Sb and 30% F, and the highest one's 85% F and 15% Sb."]}, "run_times": {"this_property": ["r²SCAN DFPT Γ-point phonons, permittivity and Born charges with their ground state (28 atoms, 3×3×3 k-mesh, further k-points of its own for the field's response): 98 s on 16 vCPUs (AMD EPYC)."]}}